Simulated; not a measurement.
{"property": "adsorption energy", "adsorbate": "PCl3", "adsorbate_name": "phosphorus trichloride", "adsorbate_formula": "Cl3P", "surface": "bare anatase TiO₂(101)", "series": ["Adsorption of the compounds MCl3 on bare anatase TiO₂(101), changing the central atom M", "Adsorption of PCl3 on bare oxides, changing the oxide"], "definition": "The energy of the slab with one adsorbate, less those of the relaxed clean slab and the free adsorbate, so that a negative one means binding. It has no zero-point, thermal or spin–orbit term.", "method": "Plane-wave PAW DFT, with a dipole correction and Gaussian smearing of 0.01 eV, extrapolated to none. r²SCAN+rVV10 relaxed the slabs at a cutoff of 570 eV with the Γ point. rev-vdW-DF2, RPBE-D3, HSE06-D3 and ωB97M-V are self-consistent single points on those structures, at 510 eV (570 for ωB97M-V). D3 is the dftd3 library's, with zero damping for RPBE and Becke–Johnson damping for HSE06. The free adsorbate is in a box, at Γ. The DFT code's cutoffs are the middle of a smooth edge, and its single points have its search for lower electronic states. The slab's runs have no spin, and that with the adsorbate was tested for a magnetic state.", "slab": "The slab was cut from the bulk crystal, with 4 corrugated layers, of which the lowest is held. Its back is bare and relaxed. Its cell has 96 O and 48 Ti, and one adsorbate on one side, which is 0.86 per nm².", "search": "The learned potential PET-MAD with D3 and another learned potential proposed poses from 208 starts and 48 further moves. DFT took a few steps in 13 trials, and went on to relax 6. The search was for the whole molecule, and didn't look for its reactions, whose products may lie much lower. Starts were put in contact, so a barrier may lie between the gas and a structure here.", "known_errors": "Against 25 measured energies of small molecules on bare MgO, TiO₂ and ZnO, r²SCAN+rVV10 passed our check. It missed them by 0.12 eV on average (20% of their mean), always binding too strongly, and changes between like cases by 0.08 eV (23%). The other methods' errors in the energies were 9% in rev-vdW-DF2, 17% in RPBE-D3, 24% in HSE06-D3 and 19% in ωB97M-V. None of those adsorbates had Cl or P, so this case counts as unchecked. In 76 adsorptions of molecules on silicon and, less often, its oxide and nitride, mostly weak ones, the mean differences from our values corrected to CCSD(T) were 8% (0.05 eV) for r²SCAN+rVV10, 10% for rev-vdW-DF2, 12% for ωB97M-V, 15% for RPBE-D3 and 17% for HSE06-D3. In 70 random cases, two searches that were at least as thorough as this one differed by over 0.05 eV in five (by up to 1.2 eV, or about 50%), and in a sixth only one of them found a minimum with the molecule whole. So a lower structure is missed in a few per cent or more. In 25 cases, 1.3 to 2 times the area moved the energy by 0.02 eV on average (1%), and 0.19 at most. In 27 cases on nine crystalline faces, a slab half as thick again moved it by 0.01 eV on average (1%) and 0.08 at most, but on rutile TiO₂(110) the thickness moved it by up to 0.3 eV (12%).", "adsorption_energy_eV": {"r²SCAN+rVV10": -0.73, "rev-vdW-DF2": -0.59, "RPBE-D3": -0.54, "HSE06-D3": -0.83, "ωB97M-V": -0.77}, "agreement": "The 5 functionals agree on the sign. They span 0.29 eV, or 40% of r²SCAN+rVV10's value.", "lower_product_from_another_start": {"about": "So in r²SCAN+rVV10 the whole adsorbate is at best metastable. The barrier to this wasn't calculated and may be high, and other products may lie lower.", "binding": "It is split into Cl2P (bonded to the surface's O and Ti) and Cl (bonded to the surface's Ti). Within the adsorbate 1 P–Cl bond opened.", "energy_from_the_same_zero_eV": {"r²SCAN+rVV10": -1.89, "rev-vdW-DF2": -1.56, "RPBE-D3": -1.38, "HSE06-D3": -2.02, "ωB97M-V": -1.91}}, "log10_of_the_desorption_rate_per_s": {"about": "Only an estimate, which takes the binding energy for the barrier. Its prefactor of 1e16 per second is assumed, and could be off by two or three powers of ten. Each 0.1 eV of error in the energy is about another, and r²SCAN+rVV10 mostly binds too strongly, so the true rate is probably higher, and may lie outside the range. A reaction may come first.", "150 °C": {"r²SCAN+rVV10": 7, "range_over_the_functionals": [6, 10]}, "300 °C": {"r²SCAN+rVV10": 10, "range_over_the_functionals": [9, 11]}}, "in_r²SCAN+rVV10": {"geometry": {"about": "A bond here is a distance within 0.4 Å of the sum of two covalent radii, or 0.3 Å with H.", "binding": "2 of its Cl are each bonded to 1 Ti of the surface.", "bonds_to_the_surface": {"adsorbate Cl (which had bonds to 1 P) to surface Ti (which had bonds to 5 O)": {"ang": [2.95, 2.95], "bond_index_ICOBI": [0.12, 0.12]}}, "height_of_its_lowest_Cl_over_the_outermost_O_ang": 1.89, "its_most_changed_bonds_free_and_adsorbed_ang": {"P–Cl": [[2.056, 2.091], [2.055, 2.09], [2.055, 2.046]]}, "largest_move_in_the_slab_but_for_H_ang": {"O": 0.08}, "shortest_distance_to_its_periodic_images_ang": 8.1}, "parts_of_the_energy_eV": {"straining_the_slab": 0.04, "straining_the_adsorbate": 0.02, "joining_the_two_in_those_shapes": -0.79}, "rVV10's_term_within_the_whole_eV": -0.35, "bader_charges_e": {"net_on_the_adsorbate's_atoms": 0.05, "at_its_closest_bonds_before_and_after": {"adsorbate Cl (which had bonds to 1 P)": [-0.55, -0.51], "surface Ti (which had bonds to 5 O)": [2.29, 2.3]}}, "dipole_of_the_free_adsorbate_debye": 0.48, "shift_of_the_vacuum_level_on_adsorption_eV": -0.37, "vibrations": {"about": "Harmonic and unscaled. The slab is fixed but for atoms bonded to the adsorbate (unless 6.5 or more times as heavy as their partner), so some modes are partly the slab's. The zero-point change is with all of it fixed. The adsorbed list has only modes with over 12% of their kinetic energy on the adsorbate. Modes against the surface are rough, and those under 100 cm⁻¹ aren't listed.", "free_per_cm": [505, 486, 486, 255, 183, 183], "adsorbed_per_cm": [507, 471, 457, 440, 424, 253, 194, 186, 102], "change_of_zero_point_energy_on_adsorption_eV": 0.02}, "other_relaxed_structures": [{"binding": "Its P is bonded to 1 Ti of the surface.", "closest_bonds": ["adsorbate P (which had bonds to 3 Cl) to surface Ti (which had bonds to 5 O), 2.81 Å"], "energy_from_the_same_zero_eV": -0.66}, {"binding": "Its Cl is near enough to the surface's Ti for a long or partial bond.", "closest_bonds": ["adsorbate Cl (which had bonds to 1 P) to surface Ti (which had bonds to 5 O), 3.04 Å"], "energy_from_the_same_zero_eV": -0.63}], "structure": {"about": "In Å, from the slab's nearest atom, with z along the outward normal.", "cell_ang": [[11.325, 0.0, 0.0], [0.0, 10.247, 0.0], [0.0, 0.0, 34.0]], "adsorbate": ["P -1.90 0.20 3.13", "Cl -1.90 0.10 5.17", "Cl -0.29 -1.07 2.73", "Cl -3.51 -1.07 2.73"], "nearest_atoms_of_the_slab": ["Ti 0.00 0.00 0.00", "Ti -3.80 0.00 0.00", "O -1.90 -0.47 0.12", "O -0.03 1.62 0.86", "O -3.78 1.62 0.86", "O 1.89 -0.51 0.20", "O -5.69 -0.51 0.20", "O -3.79 -1.94 -0.59", "O -0.01 -1.94 -0.59", "O -1.90 -3.50 0.82", "O -5.67 -3.51 0.84", "O 1.87 -3.51 0.84"]}}, "orbital_levels_from_the_vacuum_eV": {"about": "A thin slab's edges differ from a thick crystal's, and may be those of either face. An empty level within 1.2 eV of the vacuum is left out.", "r²SCAN+rVV10": {"clean_slab_over_the_whole_zone": {"highest_filled": -7.73, "lowest_empty": -4.96}, "free_adsorbate": {"highest_filled": -7.31, "lowest_empty": -2.1}, "clean_slab_on_the_mesh": {"highest_filled": -7.85, "lowest_empty": -4.96}, "with_the_adsorbate_on_the_mesh": {"highest_filled": -7.48, "lowest_empty": -4.6, "shares_of_those_on_the_adsorbate": [0.08, 0.0]}}, "HSE06": {"clean_slab_over_the_whole_zone": {"highest_filled": -8.46, "lowest_empty": -4.55}, "free_adsorbate": {"highest_filled": -7.86, "lowest_empty": -1.83}, "clean_slab_on_the_mesh": {"highest_filled": -8.58, "lowest_empty": -4.55}, "with_the_adsorbate_on_the_mesh": {"highest_filled": -8.09, "lowest_empty": -4.2, "shares_of_those_on_the_adsorbate": [0.81, 0.0]}}}, "runs_below": "They are those on the slab with its adsorbate, and any that ran out of memory. The references' had like inputs, and are left out with their warnings. The first steps were stopped after six on purpose, which the DFT code can call a failure.", "run_times": ["relaxations with a learned potential, and not DFT (148 atoms): 23 s on one shared H100.", "search for poses with the learned potential PET-MAD-S 1.6.0 and D3 (148 atoms): 1,812 s on 16 vCPUs (AMD EPYC).", "r²SCAN+rVV10 first steps from several poses in the DFT code, 4 runs (148 atoms): 212 to 1,408 s each on 8 vCPUs (AMD EPYC, Intel Xeon).", "r²SCAN+rVV10 relaxation, 3 runs (148 atoms): 122 to 324 s each on 8 vCPUs (AMD EPYC, Intel Xeon).", "r²SCAN+rVV10 forces at displaced structures, for vibrations, in the DFT code (148 atoms): 1,115 s on 8 vCPUs (AMD EPYC).", "r²SCAN+rVV10 single point, 4 runs (148 atoms): 201 to 845 s each on 8 vCPUs (AMD EPYC, Intel Xeon).", "rev-vdW-DF2 and RPBE single points, 2 runs (148 atoms): 55 to 118 s each on 8 vCPUs (AMD EPYC, Intel Xeon).", "HSE06 single point, 2 runs (148 atoms): 563 to 892 s each on 8 vCPUs (AMD EPYC, Intel Xeon).", "ωB97M-V single point (148 atoms): 3,465 s on 8 vCPUs (Intel Xeon).", "run in the DFT code that needed more memory: 1,066 s on 8 vCPUs (Intel Xeon).", "ωB97M-V single point (148 atoms): 971 s on 16 vCPUs (AMD EPYC)."]}